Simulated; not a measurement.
{"formula": "DyGa3", "space_group": "R-3m", "property": "optical response and colour of a metal", "method": {"name": "r²SCAN", "program": "our DFT code", "known_error": "In our tests on 21 metals, its reflectance near 633 nm missed the measured one by 4 percentage points in the median, but by 19 to 28 in copper, TiN and AuAl₂, and in an earlier test by 38 in VN."}, "notes": ["The spectrum is that of independent particles, without local fields or spin–orbit coupling. The free electrons' damping isn't calculated, but taken as 0.1 eV. The transitions between bands are smeared by 0.1 eV, and their lifetimes, which would smooth peaks and dips, are left out.", "A reflectance is a flat surface's at normal incidence, and the colour is that of its mirror reflection in daylight. They and ε are means over polarisations. The film is free-standing and has that mean ε, and the sunlight is AM1.5G. The sphere is far smaller than the wavelength, and a value for a range is a mean over photon energy.", "The 4f electrons of Dy are held in the core, so every transition from or to them is missing.", "The lowest plasmon is taken as the first energy at which ε₁ rises through zero with an ε₂ under 2, or under 5 if that zero is sharp. The strongest peak of energy loss can lie far higher. Over 8 eV ε₁ often grazes zero, so the plasmon can be many eV wide, and another zero could have counted. Its energy hasn't been tested against measurement.", "The remaining notes are on the crystal's structure and ground state.", "Dy is calculated as trivalent, with its 4f electrons held in the core, so their moment and levels are left out. Its PAW file is pslibrary's, regenerated with an added f projector that was set by agreement with VASP."], "caution": "The crystal's structure or ground state is in some doubt; see the notes after the results.", "values": {"unscreened_plasma_energy_of_free_electrons_eV": 3.82, "least_unscreened_plasma_energy_over_polarisations_eV": 3.47, "polarisation_of_plasmon_and_onset": "along c", "lowest_plasmon_eV": 14.39, "interband_onset_eV": null, "reflectance_percent": {"450 nm": 66, "550 nm": 68, "633 nm": 69, "650 nm": 69}, "permittivity_at_633_nm": {"ε1": -13, "ε2": 35}, "interband_ε2": {"0.5 eV": 104, "0.75 eV": 73, "1 eV": 49, "1.25 eV": 50, "1.5 eV": 50, "2 eV": 34, "3 eV": 16, "5 eV": 7.8}, "plasmonic_quality_−ε1/ε2_at_633_nm": 0.36, "colour_CIELAB": {"L*": 86, "a*": 0, "b*": 1, "C*": 1}, "sunlight_absorbed_by_an_opaque_piece_percent": 31, "daylight_through_a_10_nm_film_percent": 13, "width_of_hyperbolic_range_eV": 0.0, "absorption_of_a_small_sphere_in_water_um2_per_um3": {"400 to 700 nm": 10, "700 to 1350 nm": 3.0}, "mean_interband_ε2_from_800_to_2500_nm": 61}, "structure": {"cell": {"a": 6.181, "c": 27.403}, "sites": [["Dy", "6c", 0, 0, 0.1316], ["Dy", "6c", 0, 0, 0.2879], ["Ga", "18h", 0.1412, 0.8588, 0.4567], ["Ga", "18h", 0.1611, 0.8389, 0.0416]], "relaxed_in": "r²SCAN", "starting_structure": "a calculated one from the Materials Project"}, "ground_state": {"method": "r²SCAN", "program": "our DFT code", "energy_above_hull_meV_per_atom": 10, "magnetic_order_without_4f_moments": "none"}, "notes_on_the_results": {"notes": ["The free electrons' plasma energy is 3.82 eV (3.5 across c and 4.4 along c). The plasmon is given for light polarised along c, where the crystal conducts best. That polarisation's ε₁ first rises through zero at 1.12 eV, but with an ε₂ of 47 that is too damped to count as a plasmon. The lowest zero that is sharp, or has little loss, is the plasmon at 14.39 eV.", "For light polarised along c, the ε₂ of the transitions between bands is already over 1 at 0.3 eV, the lowest energy that is looked at, so no onset is given. A clear window, in which it stays under 1 just above the plasmon, is looked for only where the plasmon lies under 5 eV.", "At 633 nm, depending on the polarisation, it reflects 68% across c and 71% along c, a contrast of 3 points.", "The absorption of a small sphere of it in water has no strong, clear peak between 0.5 and 5 eV, but rises to 65 μm² per μm³ by 5 eV. The sphere's plasmon needs ε₁ near −3.5 and a small ε₂.", "The remaining notes are on the crystal's structure and ground state.", "The crystal lies 10 meV per atom above another structure of this formula, one from the Materials Project in space group P6_3/mmc."]}, "run_times": {"this_property": ["Our DFT code, r²SCAN single point with independent-particle optics (16 atoms, 196 k-points, 108 empty bands, k·p interpolation between the k-points): 81 min on 4 vCPUs (AMD EPYC)."]}}